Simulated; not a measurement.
{"formula": "NaPbScF6", "space_group": "P-31c", "property": "electric field gradients and quadrupole couplings", "method": {"name": "r²SCAN", "program": "dft", "known_error": "In our tests on 74 crystals, 83 quadrupole couplings of various elements lay typically 10% from the measured ones, and within 25% four times in five, though small ones can be far off."}, "notes": ["The gradients are for atoms at rest. Vzz is the tensor's principal value of largest size. A coupling is the size of eQVzz/h, for the isotope's tabulated quadrupole moment Q (Stone, IAEA, INDC(NDS)-0833, 2021).", "Spin–orbit coupling is left out, which can move the gradients at and beside Pb. In our tests it moved some heavy elements' by next to nothing, and Bi's in Bi₂Se₃ by over half.", "We haven't compared a gradient at Pb with measurement, so the known error doesn't cover it.", "The remaining notes are on the crystal's structure and ground state.", "The gap of a halide in r²SCAN is typically 25 to 35% too narrow, by our tests.", "With spin–orbit coupling a gap in r²SCAN is usually too narrow, so it needn't be nearer the real one than the gap without."], "values": {"sites": {"Na": {"Vzz_1e21_V_per_m2": 0.47, "asymmetry": 0.0, "Vzz_axis": "along c", "isotope": "23Na", "quadrupole_coupling_size_MHz": 1.19, "highest_NQR_line_MHz": 0.597}, "Pb": {"Vzz_1e21_V_per_m2": -0.43, "asymmetry": 0.0}, "Sc": {"Vzz_1e21_V_per_m2": 1.01, "asymmetry": 0.0, "isotope": "45Sc", "quadrupole_coupling_size_MHz": 5.38, "highest_NQR_line_MHz": 1.15}, "F": {"Vzz_1e21_V_per_m2": 3.7, "asymmetry": 0.57}}}, "structure": {"cell": {"a": 5.669, "c": 10.182}, "sites": [["Na", "2c", "1/3", "2/3", 0.25], ["Pb", "2b", 0, 0, 0], ["Sc", "2d", "2/3", "1/3", 0.25], ["F", "12i", 0.0333, 0.3732, 0.64]], "relaxed_in": "r²SCAN", "starting_structure": "a calculated one from the Alexandria database"}, "ground_state": {"method": "r²SCAN", "program": "dft", "energy_above_hull_meV_per_atom": 24, "magnetic_order": "none"}, "run_times": {"this_property": ["r²SCAN single point with electric field gradients (18 atoms, 196 k-points): 24 s on 4 vCPUs (Intel Xeon)."]}}